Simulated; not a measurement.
{"title": "Selective deposition: RuO₄ [ruthenium tetroxide] on a layer of the inhibitor BuSH [butanethiol] on bare Ru(0001)", "layer": {"each_molecule_binds_by": "BuSH → C₄H₉S* + ½ H₂", "molecules_in_the_full_cell": 9, "molecules_per_nm2": 5.7, "note": "The layer is taken as given here, whether or not it would form and last at a process's temperature."}, "notation": "A star marks what is bound to the surface, and an inhibitor's group is written as its formula in square brackets.", "series": [{"series": "Selective deposition: RuO₄ [ruthenium tetroxide] on a layer of BuSH [butanethiol] on each surface", "what_changes": "the surface"}, {"series": "Selective deposition: each precursor on a layer of BuSH [butanethiol] on bare Ru(0001)", "what_changes": "the precursor"}, {"series": "Selective deposition: RuO₄ [ruthenium tetroxide] on a layer of each inhibitor on bare Ru(0001)", "what_changes": "the inhibitor"}], "method": {"slab": "The slab was cut from the bulk crystal, with 4 atomic layers. The lowest 2 are held at the bulk's places. Its pattern was then repeated in a wider cell. Learned potentials proposed the layer's packing. For this record DFT relaxed all but the 50 held atoms of the slab's 226 (Ru₁₀₀C₃₆H₈₁S₉), in a periodic cell of 13.49 by 13.49 Å at 120° (1.57 nm²) that is 30 Å high. Those atoms and that height are the full layer's.", "dft": "Plane-wave PAW DFT, with a cutoff of 540 eV (around which the plane waves fade out), a 2×2 mesh of k-points shifted from Γ by 0.5 and 0.5 of a step, Gaussian smearing of 0.2 eV and a dipole correction. Each gas is one molecule in a box, at the same cutoff. Structures were converged on r²SCAN+rVV10's own forces, to 0.05 eV/Å, or at worst 0.1, unless a doubt says otherwise, by our optimiser, in which a learned potential only chooses the next point. Each energy is then a single point with a search for lower electronic states, magnetic ones included. The values in optB88-vdW and rev-vdW-DF2 are such single points on r²SCAN+rVV10's structures, and not those methods' own minima or saddles.", "search": "The structures were proposed by the potential PET-MAD (PET-MAD-S 1.6, learned from r²SCAN without spin), with D3(BJ) added. For binding, the whole precursor was dropped on the layer from up to 24 starts, and the lowest were briefly annealed with the layer. A reaction's own start counts as bound too, unless the potential's way in to it has a hump that would hinder it. A lower start behind such a hump is noted, or listed as a reaction if it binds by over 1.8 eV. Each search's energies count from the lowest, in DFT, of a few forms of the layer alone, among them any lower one that it had itself made. These reactions were searched, unless a note says otherwise: the sort that is fastest on the clean face and up to two others, at the roomiest places that the layer leaves, and the likeliest of a few sorts of attack on the inhibitor. For each, the precursor was lowered into the layer from up to 24 starts, held with its bonds half made, and annealed. The lowest structures were climbed to saddles, or scanned along those bonds. Where the top was low, the precursor was also drawn back out by stages, to look for a higher point on its way in. DFT then converged the best path's top and its products, but didn't follow the path between them. A saddle has a negative curvature in DFT along the reacting bonds, and may have soft unstable motions besides. Where none was reached, the top is a structure that springs held, without the springs' energy, which can lie above or below the true saddle. Where the way in has a top too, the values are for the one whose free energy at 500 K is estimated to be higher, and each rate takes whichever is higher by its own method and temperature. A second learned potential also annealed some of the best structures, and its structure is used where DFT found that clearly lower. A lower pose or path, or another reaction altogether, may exist.", "warnings": "The optimiser's points go through the program's interface for dynamics, which can warn of a trajectory's energy whenever the search jumps to an unrelated structure. A real change of electronic state at a given structure shows against its single point, and is then listed as a doubt.", "states": "All of these are r²SCAN+rVV10's, unless a key names another method. An atom's number is its place in the cell, and a bonded neighbour is any atom within about 1.3 times the sum of the covalent radii, which at a saddle can be a mere contact. Energies count from the surface before the step, with any arriving gas far away. Atoms' moments are Hirshfeld's. The dipole is the whole cell's, and is positive where its positive end is on top. The room above a site is the mean distance to the inhibitors' nearest heavy atom from points 1.5, 3 and 4.5 Å above it, each counted up to 6 Å. Positions are those of the precursor and the atoms that hold it, with the vacuum along +z.", "rates": "Rates are by transition-state theory, from each named method's energies on r²SCAN+rVV10's structures, with a value for each temperature. The spread is the range of the methods' logarithms. rev-vdW-DF2 and optB88-vdW are close kin, so their agreement shows little. Gases are ideal, with their translation, rigid rotation, symmetry number and spin. Vibrations from the clean face are r²SCAN+rVV10's harmonic ones for the same sort of state without the inhibitor, so they leave out any entropy that crowding takes. Estimated vibrations come from a rule of ours, which turns a gas's rigid motions into soft vibrations and is fitted to calculated ones, so their prefactors are only typical ones. On 919 calculated states, most of them outside that fit, it misses the free energy's thermal part by 12% on average (about 13-fold in a rate at 280 °C), and by far more with bulky ligands, so it's shifted to match a like calculated state where there is one. Every site is taken to cover 0.2 nm², to match the calculated one, to ignore its neighbours and to trap each molecule that strikes it while it's empty. Desorption follows from that by detailed balance. “At once” marks a constant over kT/h, about 10¹³ s⁻¹, where this theory fails and no spread is given. A reaction's rate is how fast an unreacted site is converted for good, if that were its only reaction. A product can fall back until its by-product leaves, or until a further step uses it up, which is assumed to take a second. Only the time that a site spends unreacted is counted, unless a reaction's note says otherwise, so a rate can exceed that step's. A reaction with no barrier, whose product lies below the bound molecule, is taken straight from the gas, with no wait as that molecule, so its rate is an upper limit. The rate includes the wait for a molecule, so it can't exceed the collisions, and methods that all reach that limit may still differ on the barrier. Tunnelling, other conformers and a weakly bound molecule's free gliding are left out, so the spread isn't the whole error. These are single steps on an ideal face, and not rates of growth. An unbonded top on the way in has a loose molecule's estimate, plus 0.14 eV at 500 K, which is the mean excess of six such tops' own vibrations on oxides."}, "known_errors": ["This method's transition states missed our check against measurements: r²SCAN+rVV10 put 18 of 19, mostly of small molecules on silicon and metals, lower against the gas than experiments do, and was off by 0.38 eV on average (76% of their mean size, or 3.7 decades in a rate at 250 °C), and rev-vdW-DF2 by 0.30 eV (59%). A second check judged r²SCAN+rVV10's mean errors by pass marks that we fixed beforehand. Its measurements are mostly of small molecules, and its desorptions mostly of weakly bound ones, near 200 K. The 55 free-energy barriers to desorption from metals were 22% off, mostly too high, which passes, but is no better than guessing one value for all (rev-vdW-DF2 was 30% off, mostly too low, and misses). Without Au and Ag r²SCAN+rVV10's error is 32%, which would miss. The 31 on bare oxides and graphite were 18% off, which passes (rev-vdW-DF2 was 29% off, and misses). The 20 prefactors of desorption were 1.5 decades off, mostly too high, which only just passes, but is no better than guessing one value for all. The 16 free-energy barriers to a first reaction on metals were 26% off, mostly too low, which misses (rev-vdW-DF2 was 26% off, mostly too low, and misses). The 14 free-energy barriers to a layer's decomposition on metals were 51% off, mostly too high, which misses, and is no better than guessing one value for all (rev-vdW-DF2 was 50% off, and misses). The worst was four times too high, in a perfect layer that left its fragments no free site, and 3 more layers gave no value. The 10 chances that a precursor reacts at a collision were 4.2 decades off, too high in 8, which misses, and is no better than guessing one value for all (rev-vdW-DF2 was 4.0 decades off, too high in 8, and misses). About half of those references are our estimates from the dose that saturates a face, whereas the calculation is for its best site. The 12 chances that H₂ or CH₄ reacts at a collision with a metal were 1.6 decades off, too high in 12, which passes (rev-vdW-DF2 was 1.0 decades off, too high in 10, and passes). The 43 full layers' densities were 27% off, which misses. On metals the outcome was right for 42 of 43 molecules that react on heating, and 18 of 27 that leave whole, which misses. Another 5 of its slowest cases hadn't ended. No rate was checked for a precursor of Mo, Ru or Hf, on a native oxide, or for any precursor on a layer.", "The layer is one packing in a small periodic cell, on an ideal slab, and a missing molecule repeats in every cell. A real layer has a range of gaps, and boundaries and dirt, and can spread aside to make room. A co-reactant can also change it, as by hydrolysing a silane's remaining ligands. So these numbers don't say whether a real film grows. No barrier in a layer has been checked against a measurement.", "Forty cases on layers were searched again, from another seed and with twice the effort. In r²SCAN+rVV10, 76 bound states moved by 0.06 eV on average (5% of the binding), and three were lower by 0.2 to 0.9 eV. 126 reactions' tops moved by 0.15 eV (13% of their mean distance from the gas's level): 12 were lower by 0.2 to 1.3 eV, and 14 higher by 0.2 to 1.0. So the fastest rate at 250 °C moved over a hundredfold on 17 of 75 faces. Both searches share their potentials and their rules for sites, and can miss the same path.", "Outside the rates, energies are electronic ones, extrapolated to no smearing, with no zero-point, thermal or entropy terms and no spin–orbit coupling. They hold for this slab and coverage, and the slab's size wasn't varied for this case.", "These are calculated steps on ideal slabs, and no forecast of whether or where a film grows, even where the methods agree. A rule that we built on such steps called 22 of 50 published cases of selective deposition rightly (44%), where always saying “no selectivity” gets 25."], "on_the_full_layer": {"the_layer_alone": {"room_above_the_roomiest_site_Å": 1.8, "work_function_eV": 2.86, "dipole_e_Å": 1.98}, "binding": {"doubts": ["Some of these results are doubtful; see the notes after them."], "value": {"quantity": "adsorption energy of the whole precursor, which is negative where it binds", "eV": {"r²SCAN+rVV10": -1.23, "optB88-vdW": -1.19, "rev-vdW-DF2": -0.99}, "agreement": "The slab's 3 methods with dispersion agree on the sign, and span 0.24 eV, or 20% of r²SCAN+rVV10's value."}, "held_by": "the charge that it has traded with the surface, with no bond or hydrogen bond, going by distances", "shortest_distances_Å": {"its O to an inhibitor's H": 2.22}, "height_of_its_Ru_above_the_undisturbed_layer's_highest_heavy_atom_Å": 0.6, "bader_charge_of_the_bound_molecule_e": -0.7, "notes_on_the_results": {"doubts": ["The whole precursor binds more strongly once it has entered between the inhibitors, which is listed as a reaction.", "The bound precursor is partly or wholly an ion, with no bond to the face or the layer. Such ions repel, so this binding holds only for about one to a cell, and doesn't show that they would fill the sites. No hybrid checked that transfer of charge, which semilocal functionals tend to overstate."]}}, "reactions": [{"sort": "scission of its Ru–O bond", "equation": "RuO₄ → RuO₃* + O*"}, {"sort": "an attack at a C–H bond of the inhibitor's, whose carbon is bonded to C", "equation": "[C₄H₈S]H* + RuO₄ → [C₄H₈S]ORuO₂(OH)*", "outcome": "DFT converged a saddle, which in the learned potential leads from the whole precursor to the products. On the way in between the inhibitors, the potential found no hump that lay above both its own top of the reaction and a level 1.1 eV under the gas.", "values": [{"quantity": "energy of the saddle, from the layer and the gas apart", "eV": {"r²SCAN+rVV10": 0.13, "optB88-vdW": 0.1, "rev-vdW-DF2": 0.29}, "agreement": "The slab's 3 methods with dispersion agree on the sign, and span 0.19 eV, or 146% of r²SCAN+rVV10's value."}, {"quantity": "barrier, from the bound precursor to the saddle", "eV": {"r²SCAN+rVV10": 1.36, "optB88-vdW": 1.3, "rev-vdW-DF2": 1.28}, "agreement": "The slab's 3 methods with dispersion span 0.08 eV, or 6% of r²SCAN+rVV10's value."}, {"quantity": "reaction energy with all the products on the surface, from the layer and the gas apart", "eV": {"r²SCAN+rVV10": -1.82, "optB88-vdW": -1.62, "rev-vdW-DF2": -1.45}, "agreement": "The slab's 3 methods with dispersion agree on the sign, and span 0.37 eV, or 20% of r²SCAN+rVV10's value."}], "states": [{"state": "the reaction's top", "energy_eV": 0.13, "lengths_Å": {"H165–O228": 1.01, "C158–O229": 2.4, "C158–H165": 1.75}, "height_of_its_Ru_above_the_undisturbed_layer's_highest_heavy_atom_Å": 1.5, "bonded_neighbours_Å": {"C158": "H166 1.08, C157 1.49, C159 1.51", "H165": "O228 1.01", "O228": "H165 1.01, Ru227 1.86", "O229": "Ru227 1.75"}, "bader_charges_e": {"C158": -0.06, "H165": 0.52, "O228": -0.97, "O229": -0.73}, "moments_muB": {"cell": 0.51, "C158": -0.33, "H165": -0.02, "O228": -0.01, "O229": 0.23}, "work_function_eV": 4.76, "dipole_e_Å": 0.32}, {"state": "the products on the surface", "energy_eV": -1.82, "lengths_Å": {"H165–O228": 0.97, "C158–O229": 1.42, "C158–H165": 3.55}, "height_of_its_Ru_above_the_undisturbed_layer's_highest_heavy_atom_Å": 1.4, "bonded_neighbours_Å": {"C158": "H166 1.10, O229 1.42, C157 1.52, C159 1.53", "H165": "O228 0.97", "O228": "H165 0.97, Ru227 1.88", "O229": "C158 1.42, Ru227 1.90"}, "bader_charges_e": {"C158": 0.55, "H165": 0.56, "O228": -0.98, "O229": -1.0}, "moments_muB": {"cell": -0.39, "C158": 0.0, "H165": 0.0, "O228": 0.0, "O229": 0.0}, "work_function_eV": 4.56, "dipole_e_Å": 0.5}], "positions_Å": {"the reaction's top": "C157 1.50 8.91 18.77; C158 0.14 9.15 18.21; C159 0.01 9.80 16.86; H165 -0.14 10.76 18.80; H166 -0.62 8.40 18.42; Ru227 -0.68 11.18 20.98; O228 -0.19 11.67 19.25; O229 -0.66 9.51 20.45; O230 0.57 11.55 22.07; O231 -2.26 11.73 21.33"}}, {"sort": "the whole precursor's entry between the inhibitors, to bind there", "equation": "RuO₄ → RuO₄*, between the inhibitors"}], "note_on_the_rates": "They have each molecule wait as the bound ion, whose coverage isn't known. For the gas meeting an empty site, which is an upper limit, the fastest has a log10 rate of -2.4 per site per second at 150 °C in r²SCAN+rVV10.", "rates": {"celsius": [150, 250, 350], "gas_pressure_Pa": 10, "log10_collisions_with_a_site_per_second": [4.3, 4.3, 4.2], "the_whole_molecule": {"vibrations": "estimated", "entropy_of_adsorption_J_per_mol_K_at_250_C_and_1_bar": -141, "desorption": {"log10_prefactor_per_second_at_250_C": 15.4, "arrhenius_activation_energy_eV_at_250_C": {"r²SCAN+rVV10": 1.12, "rev-vdW-DF2": 0.88, "optB88-vdW": 1.08}, "log10_rate_constant_per_second": {"r²SCAN+rVV10": [2.1, 4.6, 6.3], "rev-vdW-DF2": [4.9, 7.0, 8.3], "optB88-vdW": [2.5, 5.0, 6.7], "spread": [2.8, 2.4, 2.0]}}, "log10_share_of_sites_taken_if_it_did_not_react": {"r²SCAN+rVV10": [0.0, -0.5, -2.1], "rev-vdW-DF2": [-0.7, -2.7, -4.1], "optB88-vdW": [0.0, -0.8, -2.5], "spread": [0.7, 2.2, 2.0]}}, "reactions": [{"equation": "RuO₄ → RuO₃* + O*"}, {"equation": "[C₄H₈S]H* + RuO₄ → [C₄H₈S]ORuO₂(OH)*, where the inhibitor's group is in square brackets", "vibrations": "estimated", "over_its_transition_state_from_the_bound_molecule": {"log10_prefactor_per_second_at_250_C": 10.9, "arrhenius_activation_energy_eV_at_250_C": {"r²SCAN+rVV10": 1.31, "rev-vdW-DF2": 1.23, "optB88-vdW": 1.25}, "log10_rate_constant_per_second": {"r²SCAN+rVV10": [-4.7, -1.7, 0.3], "rev-vdW-DF2": [-3.8, -1.0, 0.9], "optB88-vdW": [-4.0, -1.1, 0.8], "spread": [0.9, 0.7, 0.6]}}, "log10_reverse_rate_constant_per_second": {"r²SCAN+rVV10": [-10.7, -6.2, -3.2], "rev-vdW-DF2": [-8.2, -4.2, -1.5], "optB88-vdW": [-8.0, -4.1, -1.4], "spread": [2.7, 2.1, 1.8]}, "log10_chance_that_a_colliding_molecule_reacts_before_it_leaves": {"r²SCAN+rVV10": [-6.7, -6.4, -6.0], "rev-vdW-DF2": [-8.7, -8.0, -7.4], "optB88-vdW": [-6.5, -6.1, -5.9], "spread": [2.2, 1.9, 1.5]}, "log10_rate_per_site_per_second_if_it_were_the_only_reaction": {"r²SCAN+rVV10": [-4.7, -2.3, -1.8], "rev-vdW-DF2": [-4.5, -3.7, -3.2], "optB88-vdW": [-4.0, -2.0, -1.7], "spread": [0.7, 1.7, 1.5]}}, {"equation": "RuO₄ → RuO₄*, between the inhibitors"}]}}, "on_the_layer_with_one_molecule_missing": {"the_layer_alone": {"room_above_the_roomiest_site_Å": 3.4, "work_function_eV": 2.9, "dipole_e_Å": 1.95}, "binding": {"value": {"quantity": "adsorption energy of the whole precursor, which is negative where it binds", "eV": {"r²SCAN+rVV10": -2.43, "optB88-vdW": -2.16, "rev-vdW-DF2": -1.92}, "agreement": "The slab's 3 methods with dispersion agree on the sign, and span 0.51 eV, or 21% of r²SCAN+rVV10's value."}, "held_by": "bonding of its O to the face's Ru", "shortest_distances_Å": {"its O to the face's Ru": 1.99}, "height_of_its_Ru_above_the_undisturbed_layer's_highest_heavy_atom_Å": -3.4, "bader_charge_of_the_bound_molecule_e": -1.18}, "not_searched": ["No further reaction was searched, since in the learned potential the precursor reacts freely with the face itself."]}, "run_times": ["annealing of the layer with the learned potential PET-MAD and D3(BJ), 2 runs (212 to 226 atoms): 787 to 1,515 s each on 16 vCPUs (AMD EPYC).", "search for the precursor's poses on the layer with the learned potential PET-MAD and D3(BJ), 2 runs (217 to 231 atoms): 991 to 1,180 s each on 16 vCPUs (AMD EPYC, Intel Xeon).", "search for the precursor's reaction in the layer with the learned potential PET-MAD and D3(BJ), 3 runs (217 to 231 atoms): 3,352 to 9,060 s each on 16 vCPUs (AMD EPYC).", "r²SCAN+rVV10 relaxation of a molecule in the DFT code, with the learned potential PET-MAD choosing the steps (5 atoms): 27 s on 8 vCPUs (AMD EPYC).", "r²SCAN+rVV10 single point of a molecule in the DFT code, with a search for lower electronic states (5 atoms): 35 s on 8 vCPUs (AMD EPYC).", "r²SCAN+rVV10 relaxation, with the learned potential PET-MAD choosing the steps, 17 runs (212 to 231 atoms): 124 to 3,121 s each on 16 vCPUs (AMD EPYC, Intel Xeon).", "anneals by molecular dynamics, and relaxations with a learned potential, and not DFT, 5 runs (217 to 231 atoms): 146 to 198 s each on one shared H100.", "r²SCAN+rVV10 single point, with a search for lower electronic states, 9 runs (212 to 231 atoms): 2,332 to 4,936 s each on 16 vCPUs (AMD EPYC, Intel Xeon).", "r²SCAN+rVV10 relaxation, with the learned potential PET-MAD choosing the steps, 3 runs (217 to 231 atoms): 1,271 to 2,623 s each on 32 vCPUs (AMD EPYC, Intel Xeon).", "r²SCAN+rVV10 single point, with a search for lower electronic states, 10 runs (217 to 231 atoms): 779 to 2,185 s each on 32 vCPUs (AMD EPYC, Intel Xeon).", "r²SCAN+rVV10 held relaxation, with the learned potential PET-MAD choosing the steps (231 atoms): 519 s on 16 vCPUs (AMD EPYC).", "a run of the DFT code that needed more memory, 4 runs (231 atoms): 901 to 1,127 s each on 16 vCPUs (AMD EPYC).", "r²SCAN+rVV10 held relaxation, with the learned potential PET-MAD choosing the steps (231 atoms): 659 s on 32 vCPUs (AMD EPYC).", "r²SCAN+rVV10 search for a saddle in the DFT code, with the learned potential PET-MAD choosing the steps, 5 runs (217 to 231 atoms): 700 to 3,090 s each on 16 vCPUs (AMD EPYC).", "r²SCAN+rVV10 search for a saddle in the DFT code, with the learned potential PET-MAD choosing the steps, 2 runs (231 atoms): 1,263 to 4,421 s each on 32 vCPUs (AMD EPYC).", "rev-vdW-DF2 single point, with a search for lower electronic states, 3 runs (212 to 231 atoms): 943 to 1,411 s each on 16 vCPUs (AMD EPYC).", "optB88-vdW single point, with a search for lower electronic states, 3 runs (212 to 231 atoms): 712 to 2,176 s each on 16 vCPUs (AMD EPYC, Intel Xeon).", "rev-vdW-DF2 single point of a molecule in the DFT code, with a search for lower electronic states (5 atoms): 14 s on 8 vCPUs (AMD EPYC).", "optB88-vdW single point of a molecule in the DFT code, with a search for lower electronic states (5 atoms): 13 s on 8 vCPUs (AMD EPYC).", "rev-vdW-DF2 single point, with a search for lower electronic states, 10 runs (217 to 231 atoms): 305 to 1,857 s each on 32 vCPUs (AMD EPYC, Intel Xeon).", "optB88-vdW single point, with a search for lower electronic states, 10 runs (217 to 231 atoms): 311 to 2,316 s each on 32 vCPUs (AMD EPYC, Intel Xeon)."]}